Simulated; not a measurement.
{"reaction": "Se(SiH3)2 → Se(SiH3) + SiH3", "what": "Loss of SiH3 from bis(silyl)selenium as a radical, in the gas", "ligands": {"SiH3": "silyl"}, "about": "Each species is calculated as one uncharged molecule in vacuum, in its lowest form found, whatever its form in a real solid, liquid or vapour. Molecules are chosen to fill series, and some have never been made.", "series": ["Loss of SiH3 from M(SiH3)2 as a radical, in the gas", "Loss of X from SeX2 as a radical, in the gas", "Loss of SiH3 from Se(SiH3)Z as a radical, in the gas"], "method": {"program": "The DFT code, in Gaussian basis sets, with all electrons and scalar relativity (X2C).", "structures": "Shapes, conformers and spins were searched with the learned potential OrbMol-v2. The lowest few of each spin were then relaxed in PBE0-D3(BJ), which also gave the harmonic vibrations. That used x2c-TZVPPall on C and H, and the energies' basis on other atoms.", "energies": "Single points on those structures, each with a search for lower electronic states, in x2c-TZVPPall (quadruple zeta from K on) with added diffuse functions, and with no counterpoise correction. Open shells are unrestricted, and so is a singlet where that lowers it. Each species has the spin that is lowest in ωB97M-V, which is the main method. ωB97M(2) is a double hybrid.", "CCSD(T)": "On restricted Hartree–Fock orbitals, in x2c-TZVPPall, plus MP2's change on going to x2c-QZVPPall with added diffuse functions. Hf to Hg instead have cc-pwCVTZ-PP and cc-pwCVQZ-PP, with core potentials. The valence is correlated, with any shells just under it, and the rest is frozen. It isn't extrapolated to a complete basis.", "thermal_terms": "An ideal gas at 1 bar, of rigid rotors with PBE0-D3(BJ)'s unscaled harmonic vibrations. The entropy of modes under about 100 cm⁻¹ is damped by Grimme's formula. Only one conformer counts, so entropies and free energies of floppy molecules are rough. All the methods share these terms, and the spin–orbit shift.", "charges_and_bond_orders": "Intrinsic charges and spin populations come from the DFT code's own form of intrinsic atomic orbitals, and bond orders are Wiberg–Mayer indices in similar orbitals.", "spin_orbit_coupling": "Only degenerate radicals' first-order lowering is counted, from their PBE0 orbitals, or for a free atom from the DFT code's built-in PBE atom."}, "check_against_measurements": "On 36 measured main-group bond enthalpies (nearly all to H, halogens or alkyls, and none of them to Ga or In), ωB97M-V is off by a mean of 10 kJ/mol (3.1%), and passes the marks that were set beforehand. Its changes between like molecules are 18% off, and 40 of the 40 clear ones have the right sign. The other methods' mean errors are PBE0-D3(BJ) 4.7% on 39, r²SCAN-D4 5.4% on 39, ωB97M(2) 3.3%, CCSD(T) 3.3% on 38. Cases that the two ωB97M functionals were probably fitted to don't count for those.", "check_of_the_search": "Of 139 random reactions that were searched again, with 2.5 times the effort and other random starts, 0 of 263 species and 2 of 32 saddles came out over 4 kJ/mol lower. The largest fall in a barrier was 41 kJ/mol (13%). The reaction enthalpies moved by a mean of 0.1 kJ/mol (0.04%). That leaves out 1 whose repeat hadn't ended.", "products_less_reactants": {"enthalpy_at_298_K_kJ_per_mol": {"ωB97M-V": 317.7, "PBE0-D3(BJ)": 313.9, "r²SCAN-D4": 304.8, "ωB97M(2)": 324.7, "CCSD(T)": 319.4}, "agreement": "The 5 values agree on its sign. They span 20 kJ/mol, or 6% of ωB97M-V's.", "its_parts_kJ_per_mol": {"ωB97M-V electronic energy": 338.9, "spin–orbit shift": -9.9, "PBE0-D3(BJ) zero-point energy": -14.1, "heating to 298 K": 2.7}, "PBE0-D3(BJ)_entropy_at_298_K_J_per_mol_K": 150, "ωB97M-V_Gibbs_energy_at_1_bar_kJ_per_mol": {"298 K": 273, "500 K": 241, "700 K": 209}, "D3(BJ)_dispersion's_part_of_PBE0's_value_kJ_per_mol": 9.3}, "the_broken_bond_in_PBE0-D3(BJ)": {"ligand": "SiH3", "distances_Å": {"Se–Si": 2.276}, "bond_order": 1.0, "relaxed_force_constant_N_per_m": 202, "ligand's_intrinsic_charge_e": 0.17, "ligand's_Bader_charge_e": 0.62, "electronic_energy_to_part_the_unrelaxed_fragments_kJ_per_mol": 335, "their_relaxation_afterwards_kJ_per_mol": {"the rest": 0, "the ligand": -1}}, "ceilings_on_the_rate": {"method": "A rough ceiling, as no path was searched: the equilibrium constant, times the rate at which the two products would rejoin if every collision of hard spheres 5 Å across did so, and at most kT/h. A barrier to rejoining, a change of spin or the need to line up makes the real rate lower, perhaps by powers of ten. It's the forward rate alone, in the high-pressure limit, so a small molecule at a reactor's pressure can be far slower, and a surface far faster. The rates aren't checked against measurements, and an error of 10 kJ/mol changes one 8-fold at 300 °C. The methods share their entropies, whose error can be tenfold too, and isn't in the spread.", "200 °C": {"log10_of_the_rate_per_s": {"ωB97M-V": -17.2, "PBE0-D3(BJ)": -16.7, "r²SCAN-D4": -15.7, "ωB97M(2)": -17.9, "CCSD(T)": -17.4}, "spread_across_methods_in_powers_of_ten": 2.2, "in_ωB97M-V": {"set_by": "the products' parting", "ΔH_kJ_per_mol": 317, "log10_of_the_prefactor_of_exp(−ΔH/RT)_per_s": 17.8}}, "300 °C": {"log10_of_the_rate_per_s": {"ωB97M-V": -11.0, "PBE0-D3(BJ)": -10.7, "r²SCAN-D4": -9.9, "ωB97M(2)": -11.7, "CCSD(T)": -11.2}, "spread_across_methods_in_powers_of_ten": 1.8, "in_ωB97M-V": {"set_by": "the products' parting", "ΔH_kJ_per_mol": 316, "log10_of_the_prefactor_of_exp(−ΔH/RT)_per_s": 17.8}}, "400 °C": {"log10_of_the_rate_per_s": {"ωB97M-V": -6.7, "PBE0-D3(BJ)": -6.4, "r²SCAN-D4": -5.7, "ωB97M(2)": -7.3, "CCSD(T)": -6.8}, "spread_across_methods_in_powers_of_ten": 1.5, "in_ωB97M-V": {"set_by": "the products' parting", "ΔH_kJ_per_mol": 315, "log10_of_the_prefactor_of_exp(−ΔH/RT)_per_s": 17.7}}}, "species": [{"species": "Se(SiH3)2", "name": "bis(silyl)selenium", "formula": "H6SeSi2", "spin": "singlet", "starts_relaxed": {"by the learned potential": 16, "by DFT, until clearly higher": 2}, "in_PBE0-D3(BJ)": {"bonds_to_the_centre": [{"ligand": "SiH3", "count": 2, "distances_Å": {"Se–Si": 2.276}, "bond_order": 1.0, "relaxed_force_constant_N_per_m": 202, "ligand's_intrinsic_charge_e": 0.17}], "angles_degrees": {"Si–Se–Si": [94]}, "centre's_charge_e": {"intrinsic": -0.35, "Bader": -1.24}, "dipole_moment_D": 0.76, "highest_filled_level_eV": -7.1, "orbital_gap_eV": 6.48, "zero_point_energy_kJ_per_mol": 133.6, "entropy_at_298_K_J_per_mol_K": 339, "strongest_harmonic_infrared_bands_[cm⁻¹,km/mol]": [[882, 482], [924, 180], [2218, 122], [2227, 162], [2242, 168]], "atoms_Å": "Se 0.000 0.000 0.000; Si 1.115 1.877 0.641; H 1.671 1.715 2.007; H 2.224 2.177 -0.298; H 0.120 2.976 0.622; Si 1.798 -1.366 0.286; H 2.945 -0.900 -0.532; H 2.210 -1.403 1.711; H 1.371 -2.714 -0.155"}}, {"species": "Se(SiH3)", "name": "(silyl)selenium", "formula": "H3SeSi", "spin": "doublet", "⟨S²⟩_in_ωB97M-V": 0.753, "starts_relaxed": {"by the learned potential": 16, "by DFT, until clearly higher": 3}, "in_PBE0-D3(BJ)": {"bonds_to_the_centre": [{"ligand": "SiH3", "count": 1, "distances_Å": {"Se–Si": 2.264}, "bond_order": 1.04, "relaxed_force_constant_N_per_m": 201, "ligand's_intrinsic_charge_e": 0.18}], "centre's_charge_e": {"intrinsic": -0.18, "Bader": -0.64}, "centre's_intrinsic_spin_population": 0.98, "dipole_moment_D": 0.82, "highest_filled_level_eV": -6.95, "orbital_gap_eV": 2.48, "zero_point_energy_kJ_per_mol": 64.1, "entropy_at_298_K_J_per_mol_K": 272, "strongest_harmonic_infrared_bands_[cm⁻¹,km/mol]": [[887, 230], [905, 45], [953, 82], [2206, 39], [2226, 160]], "atoms_Å": "Se 0.000 0.000 0.000; Si 1.116 -0.867 1.769; H 1.644 0.196 2.659; H 0.093 -1.667 2.493; H 2.229 -1.748 1.339"}}, {"species": "SiH3", "name": "silyl radical", "formula": "H3Si", "smiles": "[SiH3]", "spin": "doublet", "⟨S²⟩_in_ωB97M-V": 0.751}], "run_times": ["search over shapes, conformers and spins, with the learned potential OrbMol-v2, 3 runs (4 to 9 atoms): 11 to 28 s each on 4 vCPUs (AMD EPYC, Intel Xeon).", "PBE0-D3(BJ) relaxations and vibrations, in the DFT code, 3 runs (4 to 9 atoms): 9 to 182 s each on 4 vCPUs (AMD EPYC).", "single points in four functionals, with PBE0's charges and bond orders, in the DFT code, 3 runs (4 to 9 atoms): 11 to 65 s each on 4 vCPUs (AMD EPYC).", "CCSD(T) in a triple-zeta basis, and MP2 in a quadruple-zeta one, in the DFT code (9 atoms): 28 s on 8 vCPUs (AMD EPYC).", "CCSD(T) in a triple-zeta basis, and MP2 in a quadruple-zeta one, in the DFT code, 2 runs (4 to 5 atoms): 4 to 47 s each on 4 vCPUs (AMD EPYC).", "PBE0-D3(BJ) single points of the two unrelaxed fragments, in the DFT code (5 atoms): 11 s on 4 vCPUs (AMD EPYC)."]}